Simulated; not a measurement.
{"formula": "Li4Mn3O7", "space_group": "P-1", "property": "magnetic ordering temperature, exchange couplings and magnons", "method": {"name": "r²SCAN linear response, with a classical Monte Carlo", "program": "The DFT code and UppASD 6.0.2"}, "notes": ["These values belong to the calculated collinear order, which may well not be the real one, and another order would have others.", "The spins are turned slightly, with all the electrons free to relax, and the energy is mapped on E = −Σ J e·e over pairs of unit vectors, so a positive J favours parallel spins.", "The response leaves out the U with which the crystal was relaxed.", "The model leaves out anisotropy, which can hold a collinear order against a small gain.", "The Curie–Weiss temperature is much rougher than an ordering temperature, and can have the wrong sign where couplings compete.", "A coupling's neighbours are the number of such pairs that an atom of its first site has, on average.", "An element's sites are numbered as they come in the structure.", "The remaining notes are on the crystal's structure and ground state.", "In our tests on oxides, the gap in r²SCAN with a U missed measured ones by 0.5 eV on average, and was about as often too wide as too narrow.", "r²SCAN+U can choose the wrong magnetic order, or give one to a crystal that really has none."], "caution": "Some of these results are doubtful; see the notes after them.", "values": {"curie_temperature_K": null, "mean_field_temperature_K": 241, "curie_weiss_temperature_K": -171, "model_keeps_the_order": false, "magnon_bandwidth_meV": null, "mean_spins_with_what_they_induce_μB": {"Mn1": 2.98, "Mn2": 3.94, "Mn3": 3.92}, "chief_couplings": [{"pair": "Mn1–Mn1", "distance_Å": 2.8, "neighbours": 1, "spins": "parallel", "J_meV": -0.7}, {"pair": "Mn1–Mn3", "distance_Å": 2.82, "neighbours": 1, "spins": "opposed", "J_meV": -22.2}, {"pair": "Mn2–Mn3", "distance_Å": 2.85, "neighbours": 1, "spins": "opposed", "J_meV": -31.2}, {"pair": "Mn2–Mn3", "distance_Å": 3.0, "neighbours": 2, "spins": "opposed", "J_meV": -10.3}, {"pair": "Mn2–Mn3", "distance_Å": 5.73, "neighbours": 1, "spins": "opposed", "J_meV": -0.37}, {"pair": "Mn1–Mn2", "distance_Å": 2.98, "neighbours": 2, "spins": "parallel", "J_meV": 12.9}, {"pair": "Mn3–Mn3", "distance_Å": 2.99, "neighbours": 2, "spins": "parallel", "J_meV": -6.3}, {"pair": "Mn2–Mn2", "distance_Å": 5.28, "neighbours": 2, "spins": "parallel", "J_meV": -1.5}]}, "structure": {"cell": {"a": 5.01, "b": 5.276, "c": 9.926, "alpha": 102.6, "beta": 101.4, "gamma": 95.51}, "sites": [["Li", "1a", 0, 0, 0], ["Li", "1b", 0, 0, 0.5], ["Li", "2i", 0.1368, 0.5715, 0.1436], ["Li", "2i", 0.2976, 0.1671, 0.2866], ["Li", "2i", 0.4039, 0.7058, 0.4334], ["Mn", "2i", 0.1432, 0.5697, 0.642], ["Mn", "2i", 0.285, 0.1409, 0.782], ["Mn", "2i", 0.4269, 0.7136, 0.9285], ["O", "2i", 0.027, 0.7459, 0.3218], ["O", "2i", 0.0827, 0.7671, 0.8168], ["O", "2i", 0.1968, 0.3795, 0.4663], ["O", "2i", 0.2312, 0.3388, 0.9625], ["O", "2i", 0.3302, 0.8937, 0.6186], ["O", "2i", 0.3691, 0.911, 0.1049], ["O", "2i", 0.4848, 0.5151, 0.7496]], "relaxed_in": "r²SCAN+U (U = 1.7 eV on Mn)", "starting_structure": "a calculated one from the Alexandria database"}, "ground_state": {"method": "r²SCAN+U", "program": "dft", "energy_above_hull_meV_per_atom": 30, "magnetic_order": "ferrimagnetic", "kind_of_order_is_decided_in_this_method": false}, "notes_on_the_results": {"notes": ["In this calculation it is an insulator.", "All of one atom's couplings add up to: Mn1 +47.0, Mn2 +73.6, Mn3 +61.0 meV. In such a sum each counts as positive where it favours this order. The model fades them out between 7 and 14 Å, and each sum is of the faded ones, though the chief couplings are given whole. In the model, parallel spins lie 49 meV per spin above this order, with the structure held.", "Cooled in UppASD, the model ends in another collinear order, 0.27 meV per spin below this order. That gain is 0.9% of the cooled state's energy. In that state the Mn1–Mn2 pairs at 5.70 Å that are parallel in this order have a mean cosine of −1.00, and the Mn2–Mn3 pairs at 5.73 Å that are opposed in this order have a mean cosine of +1.00.", "In a classical Monte Carlo (UppASD) the cooled state orders at 52 K, against 241 K in mean field. Since that state isn't the collinear order that was calculated, only the mean-field figure, which is nearly the same for both, is given as a value. In one direction its order has next to no stiffness, since its layers or chains are hardly coupled or since couplings cancel, and a lone layer or chain of such spins never quite orders. So the Monte Carlo's figure is only an estimate: the temperature at which the order spreads across the finite sample that was simulated, or across one of its layers. Whether and where the real crystal orders would depend on its anisotropy and on quantum fluctuations, which are left out. In a ferrimagnet the Curie–Weiss temperature describes only the susceptibility far above the transition, and says little about the transition itself.", "The response is on a k-mesh of 96 points, with a smearing of 0.05 eV.", "With the same couplings, quantum spins that all had one S would have mean-field and Curie–Weiss temperatures (S + 1)/S times as large as these classical ones. But the model's moments differ in size, and if the real spins do too, no such factor holds.", "For Cr, Mn, Fe and Ni, r²SCAN's couplings are usually too strong (judging by Alaei et al., arXiv:2504.15764). Classical spins order too low, which partly hides that in the temperature.", "The remaining notes are on the crystal's structure and ground state.", "The magnetic order is undecided, since the lowest states are too close to rank with confidence.", "The gap depends on the order: in r²SCAN+U and on the same k-points, another state, with opposed spins and no net moment, has a gap that is 0.19 eV wider."]}, "run_times": {"this_property": ["r²SCAN single point (28 atoms, 72 k-points, spin-polarised, light settings): 14 s on 16 vCPUs (AMD EPYC).", "r²SCAN single point with exchange couplings (28 atoms, 96 k-points, spin-polarised): 5.3 min on 16 vCPUs (Intel Xeon).", "UppASD, classical Heisenberg Monte Carlo temperature scan with the model's ground state (6 spins and 829 couplings per cell, supercells of some thousands of spins): 2.8 min on 2 vCPUs (AMD EPYC).", "Together these used 94 vCPU-minutes."]}}